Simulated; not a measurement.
{"property": "capture of carriers at a defect's level", "host": "monoclinic HfO₂", "formula": "HfO2", "space_group": "P2_1/c", "defect": "Ba on a site of Hf next to Si on a site of Hf", "symbol": "Ba_Hf–Si_Hf", "level": "(+1/0)", "series": ["Capture at the levels of Ba_Hf–Si_Hf in monoclinic HfO₂", "Capture at the (+1/0) level of Ba_Hf in monoclinic HfO₂, alone and with a neighbouring defect", "Capture at the (+1/0) level of Si_Hf in monoclinic HfO₂, alone and with a neighbouring defect"], "method": "Every value is calculated by DFT, and not measured, in our plane-wave PAW DFT code. Each is under its method's name: the screened hybrid HSE06; DD-r²SCAN, which is r²SCAN with a share of 1/ε∞ = 0.22 of unscreened exact exchange; the middle-range hybrid HISS; or plain r²SCAN, whose gap is too narrow. The cell has 144 sites, on r²SCAN's lattice, with one mean-value k-point and smooth cutoffs centred on 510 eV (HSE06 and HISS) and 540 eV (DD-r²SCAN and r²SCAN). Each charge's start came from a search of many sites, shapes and spins in r²SCAN and HSE06, on an earlier build. HSE06 relaxed those starts. To find two states that a downhill path joins, one charge's structure is then given the other charge and relaxed. Each method relaxed both states at those spins, and followed each along the line through the minima, with closed shells kept unpolarised. Lower electronic states were searched for at both minima's structures, and not at the other points. The points take a looser SCF tolerance than the default, which moved a test's energy by under 0.2 meV. Where the carrier leaves its orbital on the defect, the difference of the two curves is extended as a straight line. Levels have Kumagai and Oba's correction (Phys. Rev. B 89, 195205), and count from that method's own band edges. The ions beyond the cell are added, as a second vibration that a point charge displaces, to the relaxation energies, Huang–Rhys factors, light, barriers and cross-sections. Cross-sections follow Alkauskas, Yan and Van de Walle (Phys. Rev. B 90, 075202), on each method's anharmonic curves. All take HSE06's electron–phonon coupling with the bands within 26 meV of the edge, uncorrected for the cell's charge, and a point charge's Sommerfeld factor at HSE06's harmonic mean mass. That analysis is by our own code. There is no spin–orbit coupling, dispersion term, vibrational entropy or narrowing of the gap by vibrations.", "lab_check": {"result": "This kind missed most of the marks that were set before it was compared with measurements. Only its levels passed. The figures are HSE06's, mostly for Si, Ge and GaN, and no gate oxide or silicon nitride was checked.", "levels": "Passed in HSE06 and DD-r²SCAN, and missed in the other two. 55 of 57 were found, and missed by 0.13 eV on average (10% of the gap), and by up to 0.67. DD-r²SCAN's missed by 0.13, HISS's by 0.18 and r²SCAN's by 0.28. Differences within a host missed by 0.14 eV, which is 90% of their mean size, though those over 0.2 eV had the right sign in 93% of pairs. The only three in oxides (Ga₂O₃ and ZnO) were all about 0.4 eV too shallow (34 to 71% of their depth). HSE06's gaps of GaN and AlN are 8% too narrow, and the other hybrids' 5 to 16% too wide. Oxides' gaps may be further off.", "relaxation_energies": "Missed. 20 were too large by 0.17 eV on average (53% of the measured mean), as an offset and not a factor, and the other hybrids' were larger still. In GaN about 0.07 eV of that comes from how the measured ones are defined. Changes within a host were good to 28%, and those over 0.1 eV had the right sign in 96% of pairs. Ten phonon energies were 37% too low, largely as they leave out the ions beyond the cell.", "light": "Missed. All 16 energies were too low, by 0.45 eV on average (17%; DD-r²SCAN's missed by 12% and HISS's by 11%) and by up to 1.3 in ZnO, though changes over 0.2 eV within a host all had the right sign. Ten widths in GaN were within 11% on average, but their order was unreliable.", "cross_sections": "Missed badly. 30 of 44 got a value. The 16 that release under three times their relaxation energy were off by a median factor of 10, and by up to 10⁵. The other 14 were off by a median factor of about 6,000, and by up to 10¹⁰ or more, nearly all too low, as were all 7 at attractive centres.", "barriers": "Missed. The cross-sections' own had a value for only 11, which missed by 0.02 eV on average, or as much as their size. Of the 16 classical barriers on the curves, 8 were under 0.1 eV, and the rest were 0.12 to 2.3 eV. So a high barrier or a small cross-section here doesn't show that the real capture is slow."}, "known_error": "A random sample, of 69 levels of 25 defects, was repeated in HSE06 in a cell about twice as large, at one k-point. In gaps over 2 eV the levels moved by 0.3% of the gap on average, the relaxation energies by 1.5% of their mean and the barriers by 5% of theirs. In narrower gaps those were 1.3%, 7% and 27%, the last mostly in a few cases. Cross-sections typically moved under twofold, but at worst by over 10⁵ (in Ge). By the later, fuller set of those repeats, about one in nine distances between the minima, and one in seven Huang–Rhys factors, moved by 10% or more. Searching 26 crossings in all coordinates changed their barriers by about 20% of their mean, and lowered 5 by over 0.1 eV. In a small cell, VASP's HSE06 repeated 172 sums of the two relaxation energies to 0.3% of their mean in the wider gaps, and to 0.5% in the narrower. In one more it ended in another electronic state, and was 55% higher. A barrier that rests on an extended curve is rough. Searching 61 defects again, with three times the random moves, found a lower state at 7 of their 183 stable charges (4%).", "definitions": "Q is the mass-weighted distance along the straight line from the higher charge's minimum (x = 0) to the lower's (x = 1). A charge's relaxation energy is its energy at the other's structure above its own minimum. Its phonon energy is from the cell's curvature along Q about that minimum, and its Huang–Rhys factor counts the phonons in its relaxation. A barrier on the curves is the least classical energy at which the two states meet, with the carrier at its band's edge. Tunnelling or a crossing off the line can make a real activation energy far lower, and a repulsive centre's field adds to it. Marcus's is (released − λ)²/4λ, for the mean relaxation energy λ, where the two are within twofold. A capture is inverted if it releases more than the final charge's relaxation energy. Light's energies are vertical ones, between the level and that band's edge. They're given where they lie in the gap and both charges keep the carrier on the defect, and don't show that it glows. A width is at half height, for a Gaussian. It takes one vibration along the line for all those in the cell, and so is narrower than they would give wherever soft and stiff ones both take part. A cross-section is for direct capture by many phonons alone, into one final structure, and is the coefficient over √(3kT/m), with the density-of-states mass. It leaves out capture through excited or hydrogen-like states, other vibrations, Auger capture and light, so a real one can be far larger. The carrier is taken to be in its band, though many oxides trap holes by themselves. A host's atom between the sites, with an empty site beside it, has sometimes just swung aside by about 1 Å, with its bonds whole. A small v is a vacancy.", "notes_with_values_in_HSE06_unless_they_name_another_method": ["In this host HSE06 traps a hole with no defect, about 0.11 eV from its band's edge. So a defect binds one only by as much as its level is deeper than that."], "band_gap_eV": {"HSE06": 5.72, "DD-r²SCAN": 6.58, "HISS": 6.58, "r²SCAN": 4.59}, "level_above_valence_band_eV": {"HSE06": 0.72, "DD-r²SCAN": 1.19, "HISS": 1.2, "r²SCAN": 0.13}, "distance_between_the_minima_u½Å": {"HSE06": 2.93, "DD-r²SCAN": 2.91, "HISS": 2.91, "r²SCAN": 2.68}, "longest_move_of_an_atom_Å": {"HSE06": 0.28, "DD-r²SCAN": 0.26, "HISS": 0.26, "r²SCAN": 0.23}, "part_of_each_relaxation_energy_from_ions_beyond_the_cell_eV": 0.28, "states": [{"charge": 1, "net_spin_μB": 1, "structure_in_HSE06": "One Si lies 0.57 Å from a 7-fold site of Hf, with 5 O at 1.65 to 1.81 Å. One Ba lies 0.60 Å from a 7-fold site of Hf, with 9 O at 2.37 to 3.24 Å. One O lies between the sites, with 1 O at 1.44 Å, 1 Si at 1.80 Å, 2 Hf at 2.45 to 2.82 Å and 1 Ba at 2.76 Å. A 3-fold site of O is empty, 2.47 Å from the Si, 1.52 Å from the Ba and 1.27 Å from the O.", "relaxation_is_a_rough_one_from_an_extended_curve_in": "HSE06, DD-r²SCAN and r²SCAN", "relaxation_energy_eV": {"HSE06": 1.07, "DD-r²SCAN": 1.22, "HISS": 1.32, "r²SCAN": 0.72}, "phonon_energy_meV": {"HSE06": 30, "DD-r²SCAN": 31, "HISS": 32, "r²SCAN": 24}, "Huang_Rhys_factor": {"HSE06": 30.0, "DD-r²SCAN": 34.0, "HISS": 35.0, "r²SCAN": 21.0}}, {"charge": 0, "net_spin_μB": 0, "structure_in_HSE06": "One Si lies 0.58 Å from a 7-fold site of Hf, with 5 O at 1.65 to 1.82 Å. One Ba lies 0.64 Å from a 7-fold site of Hf, with 9 O at 2.35 to 3.36 Å. One O lies between the sites, with 1 O at 1.43 Å, 1 Si at 1.79 Å, 2 Hf at 2.46 to 2.80 Å and 1 Ba at 2.73 Å. A 3-fold site of O is empty, 2.47 Å from the Si, 1.46 Å from the Ba and 1.29 Å from the O.", "relaxation_energy_eV": {"HSE06": 1.4, "DD-r²SCAN": 1.41, "HISS": 1.46, "r²SCAN": 1.14}, "phonon_energy_meV": {"HSE06": 33, "DD-r²SCAN": 34, "HISS": 35, "r²SCAN": 32}, "Huang_Rhys_factor": {"HSE06": 37.0, "DD-r²SCAN": 36.0, "HISS": 37.0, "r²SCAN": 30.0}}], "electron_capture": {"reaction": "Ba_Hf–Si_Hf(+1) + e⁻ → Ba_Hf–Si_Hf(0)", "centre": "attractive", "energy_released_eV": {"HSE06": 5.0, "DD-r²SCAN": 5.39, "HISS": 5.37, "r²SCAN": 4.46}, "barrier_rests_on_an_extended_curve_in": "HSE06", "barrier_on_the_curves_eV": {"DD-r²SCAN": "over 2.5", "HISS": "over 2.5"}, "Marcus's_barrier_eV": {"HSE06": "over 2.5", "DD-r²SCAN": "over 2.5", "HISS": "over 2.5", "r²SCAN": "over 2.5"}, "emitted_light_eV": {"HSE06": 3.6, "DD-r²SCAN": 3.98, "HISS": 3.92, "r²SCAN": 3.32}, "its_width_at_0_K_eV": {"HSE06": 0.6, "DD-r²SCAN": 0.59, "HISS": 0.59, "r²SCAN": 0.57}, "doubts_on_the_cross_section": "In HSE06 the capture releases over three times its relaxation energy, where one vibration gives far too little, and other routes usually take over. An attractive centre often captures much faster through its hydrogen-like states.", "direct_multiphonon_cross_section_at_300_K_cm²": {"HSE06": "under 1e-24", "DD-r²SCAN": "under 1e-24", "HISS": "under 1e-24", "r²SCAN": "under 1e-24"}, "in_HSE06": {"coupling_eV_per_u½Å": 0.006, "coupling_taken_at": "Ba_Hf–Si_Hf(+1)", "Sommerfeld_factor_at_300_K": 10.0}}, "hole_capture": {"reaction": "Ba_Hf–Si_Hf(0) + h⁺ → Ba_Hf–Si_Hf(+1)", "centre": "neutral", "energy_released_eV": {"HSE06": 0.72, "DD-r²SCAN": 1.19, "HISS": 1.2, "r²SCAN": 0.13}, "barrier_rests_on_an_extended_curve_in": "HSE06, DD-r²SCAN and r²SCAN", "barrier_on_the_curves_eV": {"HSE06": 0.04, "DD-r²SCAN": 0.0, "HISS": 0.0}, "Marcus's_barrier_eV": {"HSE06": 0.05, "DD-r²SCAN": 0.0, "HISS": 0.01, "r²SCAN": 0.17}, "absorbed_light_that_frees_the_carrier_eV": {"HSE06": 2.12, "DD-r²SCAN": 2.6, "HISS": 2.66, "r²SCAN": 1.26}, "doubts_on_the_cross_section": "A value over 1.4e-14 cm² passes what s-wave scattering allows at 300 K, so it only shows that the capture is very fast.", "direct_multiphonon_cross_section_at_300_K_cm²": {"HSE06": 1.7e-14, "DD-r²SCAN": 5.3e-14, "HISS": 4.7e-14, "r²SCAN": 3.2e-16}, "its_range_among_the_hybrids_in_decades": 0.5, "in_HSE06": {"coupling_eV_per_u½Å": 0.042, "coupling_taken_at": "Ba_Hf–Si_Hf(+1)", "Sommerfeld_factor_at_300_K": 1.0, "coefficient_at_300_K_cm³_per_s": 1.1e-07, "cross_section_cm²": {"150 K": 2.1e-14, "450 K": 1.5e-14}, "its_activation_energy_near_300_K_eV": -0.01}}, "agreement_between_methods": {"the_level_lies": {"in the gap's lower half": "HSE06, DD-r²SCAN, HISS and r²SCAN"}, "the_lower_barrier_on_the_curves_is": {"the hole's": "HSE06, DD-r²SCAN, HISS and r²SCAN"}, "the_electron's_capture_is": {"inverted": "HSE06, DD-r²SCAN, HISS and r²SCAN"}, "the_hole's_capture_is": {"not inverted": "HSE06, DD-r²SCAN, HISS and r²SCAN"}, "range_of_λ_among_the_hybrids_as_percent_of_its_mean": 12}, "atoms_in_HSE06": {"orbital_that_takes_the_carrier": "By Löwdin's projections at x = 0.5 and one k-point, which can make like atoms differ, it has 56% on O8 (mostly p) and 16% on O14 (mostly p), and 6% on the half of the atoms that is furthest from the defect.", "bonds_and_near_distances_that_change_most_Å_from_+1_to_0": ["O8–O14 2.31 → 2.64", "Hf2–O8 2.255 → 2.048", "Hf3–O8 2.073 → 1.944", "O13–Ba1 3.243 → 3.357", "Hf3–O15 2.153 → 2.248", "O14–Hf4 2.177 → 2.097", "O12–Ba1 2.661 → 2.740"], "columns": "atom | place at x = 0, in Å from the defect's middle | move to x = 1, in Å | moments at x = 0 and 1, in μB | Bader charges likewise", "nearest_atoms": ["Si1 | -0.81 -1.59 0.59 | -0.01 0.00 0.00 | 0.00 0.00 | 3.29 3.29", "Ba1 | 1.46 1.24 0.11 | -0.02 -0.06 -0.03 | 0.05 0.00 | 1.60 1.57", "O1 | -0.91 -0.09 -0.39 | -0.02 0.00 0.01 | 0.00 0.00 | -0.85 -0.85", "O2 | -2.04 0.03 -1.26 | -0.01 0.00 0.00 | 0.00 0.00 | -0.75 -0.75", "O3 | 0.74 -2.16 0.59 | -0.01 0.01 0.00 | 0.00 0.00 | -1.54 -1.54", "O5 | -1.52 -2.43 -0.84 | 0.00 0.00 0.00 | 0.00 0.00 | -1.51 -1.52", "O6 | -0.25 -0.50 1.93 | -0.01 0.00 0.01 | 0.00 0.00 | -1.49 -1.50", "O7 | 2.76 -0.15 1.53 | 0.01 -0.01 0.01 | 0.01 0.00 | -1.39 -1.39", "Hf1 | -0.54 1.19 -2.45 | -0.01 0.01 0.01 | 0.00 0.00 | 2.71 2.71", "O8 | 0.92 3.55 0.45 | -0.08 -0.17 0.20 | 0.65 0.00 | -0.92 -1.33", "O9 | 1.14 2.14 -2.22 | 0.00 0.01 -0.02 | 0.00 0.00 | -1.33 -1.34", "O10 | 3.14 -0.15 -1.27 | 0.03 -0.02 -0.02 | 0.01 0.00 | -1.39 -1.39", "O11 | -2.73 0.17 1.51 | -0.01 0.00 0.00 | 0.00 0.00 | -1.37 -1.37", "O12 | 3.10 2.62 1.69 | 0.04 -0.02 0.00 | 0.00 0.00 | -1.39 -1.39", "O13 | 0.41 2.09 3.06 | -0.02 -0.02 0.08 | 0.01 0.00 | -1.39 -1.38", "Hf2 | 1.56 3.76 2.60 | -0.04 -0.04 -0.06 | 0.00 0.00 | 2.76 2.76", "Hf3 | -1.06 4.17 0.39 | 0.13 -0.01 0.02 | 0.00 0.00 | 2.75 2.74", "O14 | 0.23 5.63 -0.27 | -0.06 0.12 -0.03 | 0.21 0.00 | -1.24 -1.36", "O15 | -2.08 5.15 -1.24 | 0.00 0.00 -0.01 | 0.00 0.00 | -1.41 -1.41", "Hf4 | -0.48 6.25 -2.24 | 0.00 0.01 0.01 | 0.01 0.00 | 2.77 2.76"]}, "curves_in_HSE06": {"columns": "x | Q in u½Å | the cell's energy in eV above its own minimum, of Ba_Hf–Si_Hf(+1) | of Ba_Hf–Si_Hf(0). Brackets mark a point that the curve leaves out, as one charge's electrons are changing their state there or before it, and a dash one that wasn't obtained.", "points": ["-1.63 | -4.79 | 2.611 | (7.505)", "-1.21 | -3.55 | 1.408 | 5.383", "-0.80 | -2.35 | 0.606 | 3.594", "-0.40 | -1.17 | 0.148 | 2.178", "0.00 | 0.00 | 0.000 | 1.117", "0.25 | 0.73 | 0.056 | 0.630", "0.50 | 1.47 | 0.215 | 0.280", "0.75 | 2.20 | 0.454 | 0.070", "1.00 | 2.93 | (0.684) | 0.000", "1.35 | 3.97 | (0.873) | 0.141", "1.73 | 5.07 | – | 0.600", "2.11 | 6.20 | – | 1.400", "2.52 | 7.39 | – | 2.599"]}, "host_crystal": {"primitive_cell_Å": ["5.1136 0.0000 -0.0068", "0.0000 5.1816 0.0000", "-0.8647 0.0000 5.2237"], "supercell_matrix": [[-1, 2, -1], [1, 2, 1], [2, -1, -1]], "nearest_image_Å": 12.4, "means_over_directions_in_r²SCAN": {"optical_permittivity": 4.55, "static_permittivity": 17.6, "mean_longitudinal_optical_phonon_meV": 83}, "masses_of_one_band_and_valley_in_HSE06": {"electron": {"density_of_states": 1.6, "harmonic_mean": 1.3}, "hole": {"density_of_states": 3.1, "harmonic_mean": 2.7}}}, "run_times": ["HSE06 relaxation and search for lower electronic states in our DFT code, 3 runs (144 atoms): 32 to 38 s each on one H100.", "HSE06 in our DFT code: both charges' relaxations, the points of both curves, and the searches for lower electronic states (144 atoms): 243 s on one H100.", "HSE06 relaxation of the perfect supercell, and band edges in the primitive cell, in our DFT code (144 atoms): 19 s on one H200.", "HSE06 electron–phonon couplings with the band edges in our DFT code (144 atoms): 115 s on one H100.", "DD-r²SCAN in our DFT code: both charges' relaxations, the points of both curves, and the searches for lower electronic states (144 atoms): 339 s on one H100.", "DD-r²SCAN relaxation of the perfect supercell, and band edges in the primitive cell, in our DFT code (144 atoms): 17 s on one H200.", "HISS in our DFT code: both charges' relaxations, the points of both curves, and the searches for lower electronic states (144 atoms): 301 s on one H100.", "HISS relaxation of the perfect supercell, and band edges in the primitive cell, in our DFT code (144 atoms): 49 s on one H200.", "r²SCAN in our DFT code: both charges' relaxations, the points of both curves, and the searches for lower electronic states (144 atoms): 1,265 s on 32 vCPUs (Intel Xeon 6975P-C).", "r²SCAN relaxation of the perfect supercell, and band edges in the primitive cell, in our DFT code (144 atoms): 20 s on 32 vCPUs (AMD EPYC)."]}